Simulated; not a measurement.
{"formula": "UPuO4", "space_group": "R-3m", "property": "refractive index and optical absorption", "method": {"name": "r²SCAN+U by independent particles, moved to HSE06's gap, without excitons, local fields, phonons or spin–orbit coupling", "program": "dft", "known_error": "We have no test on magnets, and in our tests on 54 other crystals with direct gaps over 1.2 eV, it missed the refractive index measured below the gap by 3% on average."}, "notes": ["Spin–orbit coupling, which is left out, splits a partly filled f shell, and may change the gap and this spectrum markedly.", "The onsets share the error of HSE06's gap. In our tests on four magnetic dioxides of actinides, HSE06 missed the measured gap by 0.3 eV on average.", "Coordinates of k are in the reciprocal axes of the conventional cell.", "The remaining notes are on the crystal's structure and ground state.", "One compound that might be among its lowest competing phases, U₅PuO₁₂ (structure by analogy, space group C2/m, with 18 atoms in its primitive cell), went uncalculated, so the energy above the hull may be too low.", "A partly filled 5f shell has several states in r²SCAN, and a calculation can end in one that is up to 0.1 eV per atom above the lowest, with another gap and another ranking of the magnetic orders.", "The ground state's moments on uranium and plutonium are the spins alone, without the orbital moments that spin–orbit coupling brings. The real moments on uranium and plutonium, and their order, may be quite different, or they may vanish.", "r²SCAN puts the filled 5f levels of plutonium too high and the empty ones too low, so the real gap may be much wider than r²SCAN's, as it was by 1.5 to 2 eV in our tests of three dioxides.", "r²SCAN+U can choose the wrong magnetic order, or give one to a crystal that really has none."], "caution": "Some of these results are doubtful; see the notes after them.", "structure": {"cell": {"a": 3.839, "c": 18.856}, "sites": [["U", "3a", 0, 0, 0], ["Pu", "3b", 0, 0, 0.5], ["O", "6c", 0, 0, 0.1256], ["O", "6c", 0, 0, 0.3737]], "relaxed_in": "r²SCAN+U (U = 1 eV on uranium)", "starting_structure": "a calculated one from the Alexandria database"}, "values": {"refractive_index_at_long_wavelengths": 2.87, "electronic_permittivity": 8.22, "refractive_index_at_589_nm": 2.04, "refractive_index_at_589_nm_by_polarisation": {"across c": 2.41, "along c": 0.91}, "birefringence_at_long_wavelengths": 0.483, "birefringence_at_589_nm": 1.733, "abbe_number": null, "onset_of_direct_absorption_at_1_per_μm_eV": 1.18, "onset_above_band_gap_eV": 0.17, "onset_of_direct_absorption_at_10_per_μm_eV": 1.27, "direct_absorption_at_589_nm_per_μm": 2.4, "efficiency_of_an_ideal_solar_cell_0.5_μm_thick_by_direct_absorption_percent": 26.7}, "ground_state": {"method": "r²SCAN+U", "program": "dft", "energy_above_hull_meV_per_atom": 0, "magnetic_order": "ferromagnetic"}, "notes_on_the_results": {"notes": ["Every transition is moved up by 0.74 eV, which makes the least direct gap 1.17 eV, as in HSE06. The band gap in HSE06 is 1.01 eV, and without phonons nothing is absorbed between the two.", "The transition across r²SCAN+U's least direct gap, at the zone-boundary point k = (0.5, 0, 0.5), is weak: its Kane energy 2|p|²/m is 0.06 eV, as a mean over polarisations (0.07 across c and 0.04 along c). No transition at that point up to 3.0 eV higher has a mean Kane energy of 1 eV.", "The polarisations' onsets lie close together: their spread, from where one reaches 1 per μm to where all do, is 0.06 eV.", "Up to 8 eV, the mean ε₂, smoothed by 0.1 eV, has peaks of 12 at 1.4 eV, 3.0 at 2.7 eV, 1.8 at 4.3 eV and 5.1 at 6.1 eV.", "Light of 589 nm lies above the direct gap, so the index there is the real part of a complex one, which we haven't tested and which can change fast with the wavelength. The mean index rises by 1.3505 from 656 to 486 nm, for an Abbe number of 0.8, which doesn't count, since the crystal absorbs at or near those wavelengths.", "Sunlight (AM1.5G) offers 47.6 mA/cm² above the band gap of 1.01 eV, of which a film 500 nm thick on a mirror, with no reflection at its front, absorbs 40.5 by direct transitions. With only the radiative loss of a perfect absorber with that gap, a film's efficiency would be 26.7%. That is as uncertain as the absorption near the edge.", "The shift exceeds the gap that it corrects, so the strength of the absorption near the edge is uncertain. Where that absorption is strong, the index is uncertain too, even at long wavelengths. In a magnet one shift for all transitions is crude, and those within an ion's own shell, which colour many such crystals, are missing. Its magnetic order, with its orbitals, has less symmetry than the given structure, and so adds to any difference between polarisations. Domains, or warmth, would average that part out. With uranium and Pu, spin–orbit coupling could lower the edge by anything from almost nothing to about 1.2 eV, and no value from this spectrum is corrected for that. If p, d or f levels of uranium and Pu form a band edge, spin–orbit coupling mixes them, which can brighten a weak or forbidden transition, though not one that parity forbids. r²SCAN+U misplaces the f levels of uranium and Pu, so the transitions from or to them are unreliable.", "The order of its spins splits polarisations that the given structure makes alike, so the spread of the onsets is unsure, and the birefringence may owe something to that order.", "The remaining notes are on the crystal's structure and ground state.", "An order of the f orbitals strains the crystal by up to 0.9% and shifts atoms by up to 0.02 Å, which is averaged out in the structure that is given."]}, "run_times": {"this_property": ["HSE06 single point with band energies, 2 runs (6 atoms, 100 k-points, bands at 10 k-points, spin-polarised): 6.0 to 8.8 min each on 16 vCPUs (Intel Xeon).", "PBEsol+U single point, 2 runs (6 atoms, 32 k-points, spin-polarised): 10 to 52 s each on 4 vCPUs (Intel Xeon).", "PBEsol+U search for the lowest filling of the orbitals (6 atoms, 32 k-points, spin-polarised, light settings): 2.2 min on 4 vCPUs (Intel Xeon).", "r²SCAN+U single point with independent-particle optics, 2 runs (6 atoms, 672 k-points, spin-polarised): 2.5 min (1 k-point for the optics, 32 empty bands) and 8.6 min (43 empty bands, k·p interpolation between the k-points) on 16 vCPUs (Intel Xeon).", "Together these used 7.1 vCPU-hours."]}}